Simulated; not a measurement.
{"property": "XPS core-level shifts at a defect", "host": "wurtzite AlN", "formula": "AlN", "space_group": "P6_3mc", "defect": "Ti on a site of Al next to Y on a site of Al", "symbol": "Ti_Al–Y_Al(+1)", "charge": 1, "series": ["Core-level shifts of Y in wurtzite AlN", "Core-level shifts of Ti in wurtzite AlN", "Core-level shifts of the host's atoms around a guest on a site of Al next to Y on a site of Al in wurtzite AlN"], "method": "Every value is calculated by DFT, and not measured, in the plane-wave PAW program VASP 6.6.1. The cell has 160 sites, on a lattice from r²SCAN in our DFT code, with one mean-value k-point, a cutoff of 410 eV and the PAW files Al_GW, N, Ti_sv and Y_sv. The start is the lowest state of this charge in an earlier search of many sites, shapes and spins, in r²SCAN and HSE06. Its relaxation is in the meta-GGA r²SCAN, as a closed shell. That state's bonds, charges and core levels are used to choose at most three atoms, within 5.5 Å of the defect. On that structure, r²SCAN, the screened hybrid HSE06 and the GGA PBEsol give each one's binding energy as the difference of two total energies (ΔSCF), without and with a whole core hole. Its electron leaves the cell, the valence electrons relax, and the atoms and the other core electrons are held. The hole has no spin, and there is no spin–orbit coupling. Such an energy holds a constant of the PAW file, so only its shift is given, from a reference in the same supercell. Our own code aligns each cell with the perfect one by its far atoms' core levels, and takes out the potential of a charged defect's images, as Kumagai and Oba's point charges (Phys. Rev. B 89, 195205) in the crystal's calculated static permittivity. Bader charges are from critic2, with the smooth valence density summed in the whole density's basins, so they can differ from all-electron ones. The warm-ups start from neutral atoms' density, which in a charged cell draws a harmless warning from VASP's mixer (BRMIX).", "definitions": "A positive shift is to a higher binding energy. It's that between two peaks of one sample, with one Fermi level, in the limit of few defects. A defect that moves the Fermi level also moves all the peaks together, which isn't counted. A charged defect's own potential is counted, with no screening by free carriers or by a nearby defect of the other sign. The initial-state part is from the Kohn–Sham core level in the ground state, and the screening part is the rest, which is negative where the electrons screen the hole better than at the reference. The final state is the one that an SCF with a closed shell reached, and there are no satellites, widths or intensities. Few atoms lie beside a dilute defect, so a shift doesn't show that its peak could be seen. A small v is a vacancy.", "lab_check": "This method missed its lab check, whose mark was a mean miss of 25%. On 36 shifts of a host's atom with one or two known bonds changed, r²SCAN's mean miss was 0.63 eV, or 56% of the measured shifts' mean size (59% in HSE06 and 52% in PBEsol). Of the 34 that were measured at 0.3 eV or more, it gave 33 the right sign and 1 almost no shift, but it gave the smaller shift of Si–H in silicon the wrong sign. All are lines of O, C, Si, Ge or As, so no metal's line was checked, and none was measured at a lone defect in a bulk crystal. They are of the same bond at a surface, at an interface or in a film, where its strain, screening and charge differ. Our shift was too large in 13 of the 14 where our defect was charged (mostly O–H), and too small in 15 of the 22 where it was neutral. On 6 shifts between two forms of a guest, mostly in heavily doped or implanted samples, r²SCAN's mean miss was 2.55 eV (89%), with every sign right. Most of that miss is from two shifts in SiO₂ between forms of opposite charge, which it made about 2.5 times too large.", "known_error": "In our tests in r²SCAN, a cell about twice as large moved 35 shifts at 16 charged defects by a mean 0.02 eV (1.5% of their mean size) and at most 0.08, and 12 shifts at 6 neutral ones by a mean 0.04 eV (6%) and at most 0.15, at a deep defect in silicon. A cutoff of 600 eV with harder PAW files for the light elements moved 20 shifts by a mean 0.01 eV (0.7%). Like atoms' core levels in the perfect cells differ by up to 0.04 eV, and mostly by under 0.01, so a shift of under 0.1 eV means little. Searching 61 defects again, with three times the random moves, found a lower state at 7 of their 183 stable charges (4%).", "lines": [{"line": "Y 3d", "atom": "Y1", "which": "the defect's own Y", "neighbours_in_r²SCAN": "5 N at 2.15 to 2.96 Å", "Bader_charge_in_r²SCAN_e": 1.95, "against": "the line of Y_Al(0) in the same crystal", "shift_eV": {"r²SCAN": 0.64, "HSE06": 0.64, "PBEsol": 0.62}, "agreement_between_methods": "The three methods agree on the sign. They span 0.02 eV, or 3% of their mean size.", "parts_in_r²SCAN_eV": {"initial_state": 0.68, "screening": -0.04}, "alignment_and_images_included_in_r²SCAN_eV": 0.43, "reference_sites_in_r²SCAN": [{"neighbours": "5 N at 2.16 to 2.92 Å", "Bader_charge_e": 1.95}]}, {"line": "Ti 2p", "atom": "Ti2", "which": "the defect's own Ti", "neighbours_in_r²SCAN": "4 N at 1.88 to 1.96 Å", "Bader_charge_in_r²SCAN_e": 1.98, "against": "the line of Ti_Al(+1) in the same crystal", "shift_eV": {"r²SCAN": -0.18, "HSE06": -0.18, "PBEsol": -0.18}, "agreement_between_methods": "The three methods agree on the sign. They span 0.00 eV, or 0% of their mean size.", "parts_in_r²SCAN_eV": {"initial_state": -0.17, "screening": -0.01}, "alignment_and_images_included_in_r²SCAN_eV": 0.02, "reference_sites_in_r²SCAN": [{"neighbours": "4 N at 1.92 to 1.93 Å", "Bader_charge_e": 2.0}]}, {"line": "N 1s", "atom": "N3", "which": "the N whose bonds the defect changes most, or one of several such, which is on or near a site of its own, 1.9 Å from the nearest part of the defect", "neighbours_in_r²SCAN": "1 Ti at 1.88 Å, 2 Al at 1.89 Å and 1 Y at 2.20 Å", "Bader_charge_in_r²SCAN_e": -1.98, "against": "the line of N in the perfect crystal", "shift_eV": {"r²SCAN": 0.44, "HSE06": 0.49, "PBEsol": 0.46}, "agreement_between_methods": "The three methods agree on the sign. They span 0.05 eV, or 11% of their mean size.", "parts_in_r²SCAN_eV": {"initial_state": 0.86, "screening": -0.42}, "alignment_and_images_included_in_r²SCAN_eV": 0.47, "reference_sites_in_r²SCAN": [{"neighbours": "4 Al at 1.89 to 1.90 Å", "Bader_charge_e": -2.4}]}], "structure_in_r²SCAN": {"shape": "One Y lies on a 4-fold site of Al, with 5 N at 2.15 to 2.96 Å. One Ti lies on a 4-fold site of Al, with 4 N at 1.88 to 1.96 Å. Those two atoms are 3.18 Å apart.", "largest_force_eV_per_Å": 0.02, "nearest_and_most_shifted_atoms": {"columns": "atom, x, y and z (Å from the defect's middle), Bader charge (e), and initial-state shift (eV; Al 2p, N 1s, Ti 2p and Y 3d) from its own site in the perfect crystal, or for one of the defect's own atoms from its reference", "rows": ["Y1 -0.807 -0.469 1.285 +1.95 +0.68", "Ti2 0.807 0.470 -1.285 +1.98 -0.17", "N3 0.996 0.579 0.587 -1.98 +0.86", "N4 2.372 -0.506 -1.791 -2.13 +0.95", "N5 0.752 2.315 -1.791 -2.13 +0.94", "N6 -0.851 -0.492 -1.674 -2.16 +1.29", "N7 -2.587 0.558 0.656 -2.26 +0.00", "N8 -0.815 -2.529 0.654 -2.27 +0.00", "N9 -0.812 -0.468 3.470 -2.28 +0.11", "N10 0.739 0.430 -4.175 -2.39 +0.81", "Al11 0.745 2.266 -3.702 +2.40 +0.56", "Al12 2.328 -0.489 -3.703 +2.40 +0.55", "Al13 -0.834 -0.480 -3.648 +2.40 +0.79", "Al14 3.903 0.437 -1.149 +2.40 +0.50", "Al15 2.335 3.166 -1.144 +2.40 +0.50", "Al16 -2.458 0.474 -1.194 +2.40 +0.45", "N17 2.285 -2.260 0.740 -2.40 +0.64", "N18 -0.811 3.108 0.737 -2.40 +0.60"]}, "references": {"Ti_Al(+1)": "One Ti lies on a 4-fold site of Al, with 4 N at 1.92 to 1.93 Å.", "Y_Al(0)": "One Y lies on a 4-fold site of Al, with 5 N at 2.16 to 2.92 Å."}, "primitive_cell_Å": ["3.1071 0.0000 0.0000", "-1.5536 2.6908 0.0000", "0.0000 0.0000 4.9789"], "supercell_matrix": [[-4, 0, 0], [1, -2, 2], [2, 5, 0]], "nearest_image_Å": 12.4}, "run_times": ["r²SCAN relaxation in VASP, with core levels and a triplet's single point, 3 runs (160 atoms): 393 to 799 s each on 16 vCPUs (AMD EPYC, Intel Xeon).", "r²SCAN relaxation of the perfect cell in VASP, with core levels (160 atoms): 205 s on 16 vCPUs (AMD EPYC).", "r²SCAN single point in VASP, and its Bader charges in critic2, 4 runs (160 atoms): 201 to 354 s each on 16 vCPUs (AMD EPYC).", "r²SCAN single points without a core hole and with each, in VASP, from a semilocal warm-up, 4 runs (160 atoms): 313 to 2,125 s each on 16 vCPUs (AMD EPYC).", "HSE06 single point without a core hole, in VASP, from a semilocal warm-up, 4 runs (160 atoms): 538 to 775 s each on 16 vCPUs (AMD EPYC, Intel Xeon).", "HSE06 single point with a core hole, in VASP, from a semilocal warm-up, 6 runs (160 atoms): 395 to 2,937 s each on 16 vCPUs (AMD EPYC, Intel Xeon).", "PBEsol single points without a core hole and with each, in VASP, from a semilocal warm-up, 4 runs (160 atoms): 100 to 478 s each on 16 vCPUs (AMD EPYC, Intel Xeon).", "PBEsol single point without a core hole, in VASP, from a semilocal warm-up (160 atoms): 59 s on 16 vCPUs (Intel Xeon)."]}